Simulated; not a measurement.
{"formula": "TlAuSe", "space_group": "Pmma", "property": "refractive index and optical absorption", "method": {"name": "r²SCAN+rVV10 by independent particles, moved to HSE06's gap, without excitons, local fields, phonons or spin–orbit coupling", "program": "dft", "known_error": "In our tests on 54 crystals with direct gaps over 1.2 eV, it missed the refractive index measured below the gap by 3% on average, while Abbe numbers were about a quarter too high, and absorption near the edge was often only half the measured."}, "notes": ["If p, d or f levels of Tl and Au form a band edge, spin–orbit coupling mixes them, which can shrink the spread between polarisations.", "Coordinates of k are in the reciprocal axes of the conventional cell.", "The remaining notes are on the crystal's structure and ground state.", "The ground state's two gaps alone don't show whether spin–orbit coupling has inverted the bands.", "Without spin–orbit coupling, a narrow gap in r²SCAN+rVV10 of a compound of Sb, Te, Hg or Tl can be too wide as well as too narrow.", "With spin–orbit coupling a gap in r²SCAN+rVV10 is usually too narrow, unless the bands are inverted, so it needn't be nearer the real one than the gap without."], "caution": "Some of these results are doubtful; see the notes after them.", "values": {"refractive_index_at_long_wavelengths": 3.53, "electronic_permittivity": 12.4, "refractive_index_at_589_nm": 4.26, "refractive_index_at_589_nm_by_polarisation": {"along a": 3.91, "along b": 4.43, "along c": 4.43}, "birefringence_at_long_wavelengths": 0.141, "birefringence_at_589_nm": 0.521, "abbe_number": null, "onset_of_direct_absorption_at_1_per_μm_eV": 1.15, "onset_above_band_gap_eV": 0.93, "onset_of_direct_absorption_at_10_per_μm_eV": 1.67, "direct_absorption_at_589_nm_per_μm": 21, "efficiency_of_an_ideal_solar_cell_0.5_μm_thick_by_direct_absorption_percent": 1.0}, "structure": {"cell": {"a": 6.307, "b": 4.497, "c": 5.757}, "sites": [["Tl", "2e", 0.25, 0, 0.2819], ["Au", "2b", 0, 0.5, 0], ["Se", "2f", 0.25, 0.5, 0.6755]], "relaxed_in": "r²SCAN+rVV10", "starting_structure": "a calculated one from the Open Quantum Materials Database"}, "ground_state": {"method": "r²SCAN+rVV10", "program": "dft", "energy_above_hull_meV_per_atom": 14, "magnetic_order": "none"}, "notes_on_the_results": {"notes": ["Every transition is moved up by 0.26 eV, which makes the least direct gap 0.96 eV, as in HSE06. The band gap in HSE06 is 0.22 eV, and without phonons nothing is absorbed between the two.", "The transition across r²SCAN+rVV10's least direct gap, at the zone-boundary point k = (0, 0.5, 0), is allowed: its Kane energy 2|p|²/m is 1.13 eV, as a mean over polarisations (0.00 along a, 3.4 along b and 0.00 along c).", "Some polarisation reaches 1 per μm at 1.00 eV, and at 1.36 eV all of them do, a spread of 0.36 eV. By axis, it is first reached at 1.35 eV along a, 1.00 eV along b and 1.36 eV along c.", "Up to 8 eV, the mean ε₂, smoothed by 0.1 eV, has a peak of 15 at 2.5 eV.", "Light of 589 nm lies above the direct gap, so the index there is the real part of a complex one, which we haven't tested and which can change fast with the wavelength. The mean index doesn't rise from 656 nm to 486, where it is 4.25 and 3.89, so it has no Abbe number.", "Sunlight (AM1.5G) offers 69.0 mA/cm² above the band gap of 0.22 eV, of which a film 500 nm thick on a mirror, with no reflection at its front, absorbs 43.5 by direct transitions. With only the radiative loss of a perfect absorber with that gap, a film's efficiency would be 1.0%. With so indirect a gap a real film also absorbs with a phonon's help, as silicon does, and could be far more efficient.", "Spin–orbit coupling, which is left out, narrows the least direct gap by 0.18 eV, and may move the onsets by as much. A solar cell's efficiency could be far from this one.", "The onsets share the error of HSE06's gap. In our tests on 27 semiconductors to which it gave under 1 eV, HSE06 missed the measured gap by 0.2 eV on average.", "The remaining notes are on the crystal's structure and ground state.", "Learned potentials relaxed some other structures of this formula and put them higher, and DFT didn't calculate them, so one may still be lower."]}, "run_times": {"this_property": ["HSE06 single point with band energies, 2 runs (6 atoms, 108 k-points, bands at 4 k-points): 14 to 22 s each on 16 vCPUs.", "r²SCAN+rVV10 single point with independent-particle optics (6 atoms, 180 k-points, 45-point k-mesh for the optics, 78 bands, k·p interpolation between the k-points): 46 s on 4 vCPUs (Intel Xeon).", "r²SCAN+rVV10 single point with independent-particle optics (6 atoms, 180 k-points, 1 k-point for the optics, 10 empty bands): 28 s on 4 vCPUs (Intel Xeon).", "Together these used 15 vCPU-minutes."]}}